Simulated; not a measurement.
{"formula": "BaBiF6", "space_group": "R-3m", "property": "a calculation that gave no result", "of": {"calculation": "a fit to the energies of spin orders", "settings": {"transition": "Néel"}}, "method": {"name": "a fit to the energies of spin orders, for the crystal as relaxed in r²SCAN", "program": "The DFT code for the ground state"}, "notes": ["The remaining notes are on the crystal's structure and ground state.", "r²SCAN can choose the wrong magnetic order, or give one to a crystal that really has none."], "caution": "The crystal's structure or ground state is in some doubt; see the notes after the results.", "structure": {"cell": {"a": 7.662, "c": 7.733}, "sites": [["Ba", "3a", 0, 0, 0], ["Bi", "3b", 0, 0, 0.5], ["F", "18h", 0.1227, 0.8773, 0.6783]], "relaxed_in": "r²SCAN", "starting_structure": "a calculated one from the Alexandria database"}, "ground_state": {"method": "r²SCAN", "program": "dft", "energy_above_hull_meV_per_atom": 97, "magnetic_order": "antiferromagnetic"}, "notes_on_the_results": {"notes": ["The calculation in r²SCAN gave no ordering temperature. The couplings were to be fitted to the energies of collinear orders. 13 runs were made, in cells of up to 16 atoms, of which 8 are left out, for moments that changed their sizes or directions. The k-meshes have 75 to 175 points. That leaves too few to fix the couplings, so there are no values. Spins that turn over or change size with their order don't follow a Heisenberg model.", "The remaining notes are on the crystal's structure and ground state.", "In r²SCAN, a gap as narrow as this crystal's is often half the real one, or less.", "By the formula's charges, its Bi has a partly filled s shell, so in the real crystal those ions may split into two valences, and have no moments. In our tests the lowest forms of BaBiO₃, SrBiO₃ and BiO₂ had two Bi sites and no moments."]}, "run_times": {"this_calculation": ["r²SCAN single point, 4 runs (16 atoms, spin-polarised): from 8 s (80 k-points) to 11 s (75 k-points) on 16 vCPUs, summing to 37 s.", "r²SCAN single point, 9 runs (spin-polarised): from 22 s to 54 s (both of those: 8 atoms, 175 k-points) on 4 vCPUs (Intel Xeon), summing to 5.4 min.", "Together these used 31 vCPU-minutes."]}}